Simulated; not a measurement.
{"formula": "C4H12N2O13Sr2", "space_group": "P-1", "property": "orbital make-up of the electronic states", "method": {"name": "r²SCAN+rVV10, with Löwdin's projections of the states", "program": "our DFT code", "known_error": "In our tests on 61 crystals, our DFT code and VASP agreed within 0.05 eV on a centre and 1 point on a share nine times in ten, but another choice of orbitals often changes a share by 10 to 60% of itself, and typically moves a centre by 0.1 eV, or by 0.3 for an early metal's d and 0.7 for a metal's p."}, "notes": ["Our DFT code projects the states on free atoms' orbitals, made orthogonal by Löwdin's method, and our own script averages over energy, so counts and shares are approximate.", "A shell's centre is the mean energy of the middle 80% of its filled states, over all its element's atoms, and its marks are the means around their 10% and 90% points. Its count includes its share of the bonds, so a formally empty shell has one too.", "What a shell has below the lowest energy that is counted, as in the 2s bands of N, O and F, is left out, so its count can be short.", "Energies are from the valence-band top, and states are counted down to −12 eV. A shell may have gaps between its marks, so its centre is a mean and needn't be a level. Weight in a distant band can pull a mark far out, and the centre too.", "The shares of the highest filled and the lowest empty state are means over any states that are degenerate with them. Those within 0.3 eV can differ, since a flatter band nearby can outweigh that state.", "The rest of the states lies in shells that aren't named, such as most elements' outer s, or in no orbital, as between the atoms. Most metals' empty p shells aren't projected on, so their neighbours' counts and shares take in part of that weight.", "The empty d shell of Sr is projected on for the shares, and not for the counts.", "The d shell of Sr is wide enough to take in part of the neighbours' states, so its weight in the filled states can be too high.", "The remaining notes are on the crystal's structure and ground state.", "The gap in r²SCAN+rVV10 is typically 20 to 30% too narrow, by our tests."], "caution": "The crystal's structure or ground state is in some doubt; see the notes after the results.", "values": {"filled_shells": {"C 2p": {"electrons_per_atom": 2.5, "centre_eV": -4.3, "lower_mark_eV": -5.8, "upper_mark_eV": -1.8}, "O 2p": {"electrons_per_atom": 4.7, "centre_eV": -3.12, "lower_mark_eV": -7.8, "upper_mark_eV": -0.5}, "N 2p": {"electrons_per_atom": 1.8, "centre_eV": -8.09, "lower_mark_eV": -8.5, "upper_mark_eV": -7.4}, "H 1s": {"electrons_per_atom": 0.5, "centre_eV": -5.02, "lower_mark_eV": -7.8, "upper_mark_eV": -2.8}}, "shares_within_0.3_eV_of_the_valence_band_top_percent": {"O 2p": 91, "C 2p": 3, "H 1s": 2, "Sr 4d": 2, "the rest": 2}, "shares_within_0.3_eV_of_the_conduction_band_bottom_percent": {"O 2p": 54, "N 2p": 38, "Sr 4d": 3, "H 1s": 1, "the rest": 3}, "shares_of_the_highest_filled_state_percent": {"O 2p": 94, "H 1s": 2, "C 2p": 1, "Sr 4d": 1, "the rest": 2}, "shares_of_the_lowest_empty_state_percent": {"O 2p": 52, "N 2p": 38, "Sr 4d": 4, "H 1s": 2, "C 2p": 1, "the rest": 4}}, "structure": {"cell": {"a": 7.407, "b": 7.914, "c": 12.405, "alpha": 107.38, "beta": 93.18, "gamma": 88.19}, "sites": [["Sr", "2i", 0.0181, 0.0631, 0.1749], ["Sr", "2i", 0.4544, 0.8554, 0.3282], ["C", "2i", 0.0709, 0.2665, 0.5251], ["C", "2i", 0.1752, 0.1036, 0.4622], ["C", "2i", 0.3271, 0.8742, 0.039], ["C", "2i", 0.4774, 0.7651, 0.9736], ["O", "2i", 0.0644, 0.3574, 0.1231], ["O", "2i", 0.0547, 0.2752, 0.8909], ["O", "2i", 0.1334, 0.0258, 0.3591], ["O", "2i", 0.1987, 0.9322, 0.9876], ["O", "2i", 0.2093, 0.3676, 0.2804], ["O", "2i", 0.2256, 0.5873, 0.2093], ["O", "2i", 0.2313, 0.709, 0.7086], ["O", "2i", 0.2874, 0.9889, 0.7496], ["O", "2i", 0.3056, 0.0488, 0.5135], ["O", "2i", 0.3303, 0.903, 0.145], ["O", "2i", 0.3289, 0.3855, 0.7806], ["O", "2i", 0.4468, 0.6145, 0.4232], ["O", "2i", 0.4732, 0.7975, 0.6496], ["N", "2i", 0.1682, 0.4388, 0.2051], ["N", "2i", 0.3315, 0.8301, 0.7021], ["H", "2i", 0.0559, 0.67, 0.1314], ["H", "2i", 0.0409, 0.7029, 0.527], ["H", "2i", 0.0208, 0.2461, 0.6013], ["H", "2i", 0.1633, 0.3781, 0.5521], ["H", "2i", 0.0676, 0.3229, 0.9729], ["H", "2i", 0.2274, 0.3591, 0.8195], ["H", "2i", 0.2949, 0.4867, 0.7549], ["H", "2i", 0.37, 0.5134, 0.389], ["H", "2i", 0.442, 0.6438, 0.5048], ["H", "2i", 0.4398, 0.6256, 0.9485], ["H", "2i", 0.4975, 0.8003, 0.8966], ["H", "2i", 0.3982, 0.2186, 0.9736]], "relaxed_in": "r²SCAN+rVV10", "starting_structure": "a measured one from the Crystallography Open Database"}, "ground_state": {"method": "r²SCAN+rVV10", "program": "our DFT code", "energy_above_hull_meV_per_atom": 336, "magnetic_order": "none"}, "notes_on_the_results": {"notes": ["The remaining notes are on the crystal's structure and ground state.", "Its volume ends 7% smaller than in the measured structure from which it began."]}, "run_times": {"this_property": ["Our DFT code, r²SCAN+rVV10 single point with density of states, 2 runs (66 atoms, 48 k-points, 320-point k-mesh for the density of states): 4.0 to 4.3 min each on 16 vCPUs (AMD EPYC).", "Of these, the runs added for the analysis of the shells (methods run: r²SCAN+rVV10) used 68 vCPU-minutes.", "Of these, the runs added for the analysis of the band edges (methods run: r²SCAN+rVV10) used 65 vCPU-minutes.", "A calculation may also rest on runs that weren't added for it."]}}